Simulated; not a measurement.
{"property": "core-level binding energies and their shifts (XPS)", "surface": "α-quartz SiO₂(0001) with 9.7 geminal silanols per nm²", "species": "Zr(NMe2)4 (tetrakis(dimethylamido)zirconium), after a reaction on the surface. It has become C8H25N4Zr (with H from the slab, bonded to the surface's O). Within the slab 1 O–H bond opened.", "structure_from": "r²SCAN+rVV10 in our DFT code relaxed it, after a search with a learned potential. That search was for the whole adsorbate and met this product on the way, so other products may lie lower, and the barrier to it wasn't calculated. In that functional it lies at -2.19 eV from the clean slab and the free adsorbate.", "series": ["Core levels of the products of the adsorption of compounds of Zr on α-quartz SiO₂(0001) with 9.7 geminal silanols per nm², changing the ligands", "Core levels of the products of the adsorption of Zr(NMe2)4 on hydroxylated SiO₂, changing its form and face"], "slab": "The slab was cut from the bulk crystal, with five planes of Si. Its lowest layers are held at the bulk's places, and their cut bonds are capped with OH. Its top was annealed with the learned potential PET-MAD-S 1.6, and r²SCAN+rVV10 then chose among several forms. Here its cell has 35 Si, 84 O, 52 H, Zr, 8 C and 4 N in all, on 1.44 nm², which makes 0.70 of the added species per nm².", "definition": "A binding energy is the energy that takes one electron out of that atom's core shell, with the other electrons relaxed and the nuclei held, as in the main line of an X-ray photoelectron spectrum (XPS). It counts from the clean face's vacuum level, with the substrate's own lines held where they are on the clean face, as spectra are aligned in practice. A measured spectrum counts from the sample's Fermi level, and so lies several eV lower, so it's the distances between the lines here, the substrate's included, that compare with one. A shift is this line less the other, so that a positive one is a higher binding energy. Its initial-state part is the change in the depth of the shell's Kohn–Sham level without a hole, and its final-state part is the rest, which is negative where the hole is better screened. Satellites, multiplets and vibrations are left out.", "method": "Plane-wave PAW DFT in VASP 6.6.1, in r²SCAN, HSE06 and PBEsol, all on that one structure, with a cutoff of 450 eV, real-space projectors, Gaussian smearing of 0.05 eV, the Γ point, and the Coulomb kernel cut off across the vacuum. The PAW files are Si_GW, O, H, Zr_sv, C and N_GW. Each energy is the difference of two self-consistent total energies, with and without the hole (ΔSCF). The hole is spherical and has no spin, and the rest of the core is frozen. The runs have no spin. The electron leaves the slab. Our own classical correction turns the thin slab, with a hole in every cell, into a thick solid with one hole. It treats the hole as a charge in a layered dielectric (after Komsa and Pasquarello, Phys. Rev. Lett. 110, 095505, 2013), whose permittivity is the slab's own answer to a field in r²SCAN. With a hole the bands' fillings are held, with few or no empty bands, so VASP's warnings of too few bands and of their order are expected. The energy is minimised until a step gains under 3 meV, or for at most 16 steps (twice, if those still gain over 30), in PBEsol from the ground state's orbitals, and then in each other functional from the last one's. That aims at the state which grows out of the ground state, though where the hole pulls an empty level down, electrons can drift into it. Charges are Bader's, from critic2, and count the hole's own. They're only a rough guide to a shift, since a hole makes its atom's basin swell, and the border between two atoms of one element moves easily. So a species' gain of Bader electrons overstates what the hole draws from the slab, most of all where its atom is bonded to the surface. A bond here is a distance within about 0.4 Å of the sum of two covalent radii.", "scale": "The calculation gives only differences, so each functional is made to match one measured line of each element, which no shift depends on: Zr 3d5/2 at 178.8 eV from the Fermi level in zirconium (as given by the X-Ray Data Booklet), with HSE06 made to match r²SCAN on ZrCl4 gas instead; N 1s at 405.52 eV in NH3 gas (as given by Jana and Herbert, 2023); C 1s at 290.84 eV in CH4 gas (as given by Wang and Chong, 2025); O 1s at 539.9 eV in H2O gas (as given by Ozaki et al., 2016); Si 2p3/2 at 107.1 eV in SiH4 gas (our estimate from the 107.3 eV that Ozaki et al., 2016 give for Si 2p, which we take for the doublet's centre). ", "known_errors": "Our lab check was on OH, water and small molecules on oxides, half of them on TiO₂. r²SCAN missed 14 measured shifts between two lines of one element in one sample by 0.30 eV on average, or 11% of their mean size (HSE06 by 0.31 eV and PBEsol by 0.29 eV), and by 1.1 at most, and had the right sign in 14 of the 14 of 0.2 eV or more. It missed 4 distances between lines of unlike elements by 0.34 eV on average, or 0.16% (HSE06 by 0.26 eV and PBEsol by 0.53 eV), and by 0.5 at most. That met our own marks. It had no case like this one, with such a species on this sort of substrate, so these values' errors may be larger. A transition metal's own line in a compound is less sure: r²SCAN missed 6 measured shifts of Ti, Cr, Fe and Co between gases by 0.45 eV on average, or 18% (HSE06 by 0.30 eV). The scale of Zr is set in a metallic crystal, and carries over to other materials less well. On such scales r²SCAN's binding energies of gases were off from measurements by -0.1 to +0.1 eV for Sn, -1.2 to -0.3 eV for Ti, -1.1 to -0.3 eV for Cr, +0.3 to +0.4 eV for Fe and +0.2 to +0.9 eV for Co (at most 0.3%), and no other element was tested. A distance between such a line and another element's has that error too, and shifts between like compounds should be surer. On the molecules by which we chose the PAW files, r²SCAN's shifts differed on average from those of all-electron PySCF, whose whole core relaxes, by 0.05 eV for Zr (2%; 4 molecules; 0.05 eV in the final-state part alone), 0.04 eV for N (1%; 8 molecules; 0.02 eV in the final-state part alone), 0.05 eV for C (1%; 10 molecules; 0.03 eV in the final-state part alone), 0.03 eV for O (2%; 8 molecules; 0.05 eV in the final-state part alone) and 0.18 eV for Si (7%; 6 molecules; 0.11 eV in the final-state part alone). In tests on a few insulators and semiconductors, a line moved by 0.03 eV on average and 0.16 at most with the holes twice as far apart, at the same coverage (21 holes, in PBEsol); by 0.03 eV on average and 0.10 at most with a thicker slab (9 holes, in PBEsol); by 0.01 eV on average and 0.08 at most with a finer k-mesh (15 holes, in PBEsol); by 0.03 eV on average and 0.13 at most with a cutoff of 600 eV and exact projectors (9 holes, in r²SCAN). Between our thin slabs of one compound, the distance of the substrate's own lines from each other varies by up to about 0.4 eV (0.7 in SrTiO₃). No shift of a surface species from a free molecule was checked against measurements, and such a one also has the error of the face's vacuum level. The lines are for this coverage, and include the field of the species in the other cells. In three PBEsol tests outside metals, a quarter of the coverage moved a line by 0.14 to 0.37 eV, or 14 to 27% of the species' change to the vacuum level. A line also depends on its structure: bonds 0.02 Å shorter moved one molecule's Hf 4f by 0.22 eV.", "substrate": {"about": "Its own lines are of a hole on one atom near the clean slab's middle, which is only 5 Å under its outermost atoms, moved by their initial-state shifts to the mean of that element's atoms there.", "binding_energy_eV": {"Si 2p3/2": {"r²SCAN": 108.69, "HSE06": 108.74, "PBEsol": 108.44}, "O 1s": {"r²SCAN": 538.0, "HSE06": 537.98, "PBEsol": 537.98}}, "electronic_permittivity_in_the_slab's_middle_in_r²SCAN": 2.4, "change_of_the_vacuum_level_from_the_clean_face's_in_r²SCAN_eV": -0.43}, "lines": [{"line": "Zr 3d5/2", "atom": "Zr1", "which_is": "Zr in C8H25N4Zr, bonded to 4 N, and to O of the surface", "atoms_like_it_with_itself": 1, "bond_lengths_ang": {"N": [2.02, 2.07, 2.09, 2.41], "surface O": [2.18]}, "height_over_the_clean_face's_outermost_heavy_atom_ang": 2.5, "binding_energy_eV": {"r²SCAN": 185.6, "HSE06": 185.61, "PBEsol": 185.26}, "shifts": [{"from": "free Zr(NMe2)4's Zr bonded to 4 N", "eV": {"r²SCAN": 0.38, "HSE06": 0.39, "PBEsol": 0.33}, "initial-state_part_in_r²SCAN_eV": 0.97, "final-state_part_in_r²SCAN_eV": -0.59}], "in_r²SCAN": {"bader_charge_without_and_with_the_hole_e": [2.41, 2.33], "species'_gain_of_bader_electrons_with_the_hole": 0.14, "correction_for_the_hole's_images_already_included_eV": 2.75}}, {"line": "N 1s", "atom": "N2", "which_is": "N in C8H25N4Zr, bonded to H, 2 C and Zr", "atoms_like_it_with_itself": 1, "bond_lengths_ang": {"H": [1.02], "C": [1.47, 1.47], "Zr": [2.41]}, "hydrogen_bonds": ["donated to O, 2.09 Å from the H"], "height_over_the_clean_face's_outermost_heavy_atom_ang": 1.9, "binding_energy_eV": {"r²SCAN": 405.19, "HSE06": 405.29, "PBEsol": 405.21}, "shifts": [{"from": "free Zr(NMe2)4's N bonded to 2 C and Zr", "eV": {"r²SCAN": 2.35, "HSE06": 2.41, "PBEsol": 2.2}, "initial-state_part_in_r²SCAN_eV": 2.35, "final-state_part_in_r²SCAN_eV": 0.0}], "in_r²SCAN": {"bader_charge_without_and_with_the_hole_e": [-1.24, -1.23], "species'_gain_of_bader_electrons_with_the_hole": 0.07, "correction_for_the_hole's_images_already_included_eV": 2.66}}, {"line": "C 1s", "atom": "C3", "which_is": "C in C8H25N4Zr, bonded to 3 H and N", "atoms_like_it_with_itself": 8, "bond_lengths_ang": {"H": [1.09, 1.1, 1.1], "N": [1.44]}, "height_over_the_clean_face's_outermost_heavy_atom_ang": 3.2, "binding_energy_eV": {"r²SCAN": 290.68, "HSE06": 290.7, "PBEsol": 290.63}, "shifts": [{"from": "free Zr(NMe2)4's C bonded to 3 H and N (the mean of 8 such atoms, at 290.89 eV in r²SCAN, which lie from 290.81 to 290.98)", "eV": {"r²SCAN": -0.21, "HSE06": -0.22, "PBEsol": -0.24}, "initial-state_part_in_r²SCAN_eV": 0.39, "final-state_part_in_r²SCAN_eV": -0.6}], "in_r²SCAN": {"bader_charge_without_and_with_the_hole_e": [0.37, -0.73], "species'_gain_of_bader_electrons_with_the_hole": 0.07, "range_of_the_like_atoms'_initial-state_shifts_from_this_one_eV": [-0.21, 0.67], "correction_for_the_hole's_images_already_included_eV": 2.75}}, {"line": "N 1s", "atom": "N4", "which_is": "N in C8H25N4Zr, bonded to 2 C and Zr", "atoms_like_it_with_itself": 3, "bond_lengths_ang": {"C": [1.45, 1.45], "Zr": [2.07]}, "height_over_the_clean_face's_outermost_heavy_atom_ang": 2.9, "binding_energy_eV": {"r²SCAN": 402.61, "HSE06": 402.63, "PBEsol": 402.76}, "shifts": [{"from": "free Zr(NMe2)4's N bonded to 2 C and Zr", "eV": {"r²SCAN": -0.23, "HSE06": -0.24, "PBEsol": -0.25}, "initial-state_part_in_r²SCAN_eV": 0.43, "final-state_part_in_r²SCAN_eV": -0.66}], "in_r²SCAN": {"bader_charge_without_and_with_the_hole_e": [-1.29, -1.21], "species'_gain_of_bader_electrons_with_the_hole": 0.08, "range_of_the_like_atoms'_initial-state_shifts_from_this_one_eV": [-0.18, 0.28], "correction_for_the_hole's_images_already_included_eV": 2.74}}, {"line": "O 1s", "atom": "O5", "which_is": "surface O bonded to Si, and to Zr of the species", "atoms_like_it_with_itself": 1, "bond_lengths_ang": {"Si": [1.6], "species Zr": [2.18]}, "hydrogen_bonds": ["accepted from O, 1.82 Å from the H"], "height_over_the_clean_face's_outermost_heavy_atom_ang": 0.3, "binding_energy_eV": {"r²SCAN": 536.01, "HSE06": 536.0, "PBEsol": 536.06}, "shifts": [{"from": "the substrate's own line", "eV": {"r²SCAN": -2.0, "HSE06": -1.98, "PBEsol": -1.92}, "initial-state_part_in_r²SCAN_eV": -1.28, "final-state_part_in_r²SCAN_eV": -0.72}], "in_r²SCAN": {"bader_charge_without_and_with_the_hole_e": [-1.53, -0.87], "correction_for_the_hole's_images_already_included_eV": 2.57}}], "agreement_of_the_functionals": {"shifts_whose_sign_they_agree_on": 5, "shifts_whose_sign_they_disagree_on": 0, "their_mean_span": "0.08 eV, or 8% of the shifts' mean size"}, "clean_face's_top_atoms'_binding_energies_in_r²SCAN_eV": ["O bonded to H and Si, 0.3 Å deep: 538.32", "O bonded to 2 Si, 1.5 Å deep: 538.17", "O bonded to 2 Si, 2.3 Å deep: 538.12"], "structure": {"about": "In Å, with z along the outward normal. The atoms with lines are numbered, and the rest of the species and the slab's nearest atoms follow.", "cell_ang": [[12.878, 0.0, 0.0], [-6.439, 11.153, 0.0], [0.0, 0.0, 26.0]], "atoms": ["Zr1 0.00 0.00 0.00", "N2 -1.51 -1.80 -0.53", "C3 -0.47 3.06 0.71", "N4 2.01 0.30 0.39", "O5 0.32 -0.26 -2.14", "H -1.76 -1.65 -1.51", "C -2.22 1.85 -0.43", "N -0.88 1.82 0.09", "H -2.98 2.04 0.34", "H -2.35 2.62 -1.21", "H -2.48 0.89 -0.90", "H -0.49 3.89 -0.01", "H 0.55 2.96 1.08", "H -1.12 3.32 1.55", "C -0.80 -3.09 -0.42", "C -2.75 -1.84 0.25", "H -1.41 -3.92 -0.79", "H 0.13 -3.05 -0.98", "H -0.57 -3.27 0.63", "H -2.50 -1.98 1.30", "H -3.41 -2.65 -0.08", "H -3.29 -0.89 0.16", "C 3.13 0.17 -0.51", "C 2.50 0.66 1.71", "H 2.79 0.00 -1.53", "H 3.79 -0.67 -0.23", "H 3.75 1.08 -0.51", "H 1.68 0.78 2.42", "H 3.19 -0.11 2.11", "H 3.07 1.60 1.67", "C -1.32 0.02 2.90", "N -0.38 -0.57 1.98", "C 0.31 -1.67 2.60", "H -1.86 0.85 2.43", "H -2.07 -0.70 3.26", "H -0.81 0.41 3.80", "H 1.08 -2.08 1.93", "H 0.83 -1.35 3.52", "H -0.36 -2.49 2.89", "Si 0.99 -1.07 -3.34", "H 0.44 1.52 -2.53", "O -3.21 -0.84 -2.78", "H 1.38 -3.28 -2.69", "H -1.83 4.38 -2.53", "H -3.67 -1.70 -2.74", "H 4.96 -0.05 -2.63", "H -4.26 3.12 -2.64", "H 3.70 -2.04 -2.52", "O 2.22 -0.23 -4.00", "O 1.80 -2.41 -2.82", "O -3.74 -3.51 -2.48", "H -0.01 -5.19 -2.54", "O -3.84 3.99 -2.81", "O -0.87 4.55 -2.49", "O 0.94 -5.02 -2.50", "O -2.01 -5.59 -2.80", "O -0.05 -1.39 -4.56", "O 4.66 -1.85 -2.49", "O 3.69 2.95 -2.51", "O -4.65 1.44 -2.53", "O 0.81 2.39 -2.79", "H 2.74 2.74 -2.50", "O 5.37 0.81 -2.83"]}, "run_times": ["the ground state of a slab in VASP, in PBEsol and then r²SCAN and then HSE06, with its answer to a field (184 atoms): 2,453 s on 16 vCPUs (AMD EPYC).", "a core hole of a slab in VASP, in PBEsol and then r²SCAN and then HSE06, 5 runs (184 atoms): 990 to 1,820 s each on 16 vCPUs (AMD EPYC, Intel Xeon)."]}